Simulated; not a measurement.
{"film": "amorphous In–Ga oxide (In:Ga = 1:2)", "defect": "an oxygen vacancy", "method": "Plane-wave PAW DFT in VASP 6.6.1, with the potentials In_d, Ga_d_GW, Zn, O and H, at 450 eV, in a periodic amorphous cell of about 72 metal atoms, made self-consistent at the one k-point (¼, ¼, ¼). Each run begins with a rough one in PBEsol, which in a charged cell gives a BRMIX warning, as it starts from neutral atoms. Every run is a single point at a structure that r²SCAN relaxed in our DFT code, in a cell that a learned potential had quenched. A defect's structure is a minimum from a search about one site. It needn't be the lowest there, nor its charge the stable one. The cell has one defect for about 100 O, and a uniform background cancels any charge. Its O are matched to the perfect film's by the least movement, which also names any vacant site, and a distance from the defect is from the nearest of that site and its H. The O K edge is the absorption of X-rays by one O's 1s electron, in the dipole approximation, as the mean of three polarisations. The cell is made self-consistent, without spin, with a whole 1s electron or half of one taken from that O and from the cell, in the meta-GGA r²SCAN or LAK. With that density held, the empty levels are found at four special k-points. A line's energy is its level, plus the cost in total energy of the whole hole in the same functional, plus one constant for each method, which puts crystalline ZnO's highest peak at 537.6 eV, the median of seven published spectra, which span 1.1 eV. Lines are Gaussians, 1 eV wide at half height, and there are no vibrations or excitations of a second electron. Everything is for 528 to 548 eV. The edge is where the cross-section first reaches 0.25 Mb, the mean energy is weighted by it, and a peak is a maximum that stands out by 3% of the highest. An initial-state shift is the depth of r²SCAN's 1s level with no hole, less the mean in the perfect cell. For that, the levels of the half of the atoms that lie furthest from the defect are aligned with the perfect cell's. The O is the hydroxyl's, or at a vacancy the one within 4 Å whose level the vacancy changes most, up or down. It's compared with the O at the same site of the perfect film. A film's spectrum would be the mean over all its O. The initial-state shifts aren't corrected for the charged defect's periodic images or background. In, Ga and Zn count as bonded to O within 2.65, 2.35 and 2.5 Å, and to H within 2.45, 2.2 and 2.25, and H to O within 1.3.", "film's_making": "The film is modelled by 8 cubic, periodic and stoichiometric cells of 180 atoms, with no surface and no hydrogen of their own. A learned potential cooled each from a melt, at 10 K/ps from 1,900 to 700 K, at no pressure. r²SCAN relaxed the cells to zero pressure, though a cube keeps a shear stress of about 1 GPa, and aged them: it put a vacancy (neutral, and +2) or a proton at each O, or a hydride beside each metal atom, relaxed, undid that and relaxed again, and kept any form that was over 0.04 eV lower with no O–O or metal–metal bond. A wider search can still find lower ones. A sputtered or ALD film isn't made so, and its structure may differ.", "known_errors": "At three sites in r²SCAN with a whole hole, a 3×3×3 mesh in place of the four k-points changed the cross-section by 1% on average, and moved the edge and peaks by at most 0.1 eV, though a faint peak can come or go. No larger cell was tried, and no second code has repeated a spectrum.", "lab_check": "Six measured peaks of crystalline β-Ga₂O₃, In₂O₃ and Mg(OH)₂ were compared with our nearest ones. On the scale that we had fixed beforehand, from the highest peaks of ZnO and MgO, r²SCAN's with a whole hole were 1.0 eV off on average, or 30% of the peaks' spacing, which misses our bar of 15%. That matched different peaks of MgO, so after seeing the spectra we set the scale here on ZnO alone. On it the miss is 0.5 eV (15%) with a whole hole in either functional, which is no fresh test. Half a hole does as well on the oxides, but gives no separate first peak in the hydroxide. The heights weren't checked, and we found no measured spectrum of a film like these or of a defect.", "series": "O K edges: oxygen vacancies in amorphous In–Ga oxide (In:Ga = 1:2)", "cell": {"name": "cell 5, site 87", "atoms_with_no_defect": "In24 Ga48 O108", "side_Å": 13.04, "film's_density_g/cm³": 5.82}, "charge": "+2", "metals_about_the_vacant_site_in_the_perfect_film": "Ga3", "atoms_within_4_Å_of_the_defect_or_described_below,_by_their_numbers_in_this_cell,_xyz_in_Å": "the vacant site: 0.00 0.00 0.00; O 139: -1.12 1.18 -0.19; Ga 55: -1.72 -0.62 -0.49; Ga 48: 0.56 1.85 -0.81; O 177: -0.91 -1.87 0.69; Ga 69: 0.77 -1.78 1.37; O 96: 0.99 0.66 -2.07; O 157: -1.27 -1.40 -2.10; O 99: 2.04 1.94 0.34; O 132: 1.85 -0.51 2.12; O 78: 0.10 1.60 2.55; Ga 51: 1.86 1.36 2.07; In 3: -1.77 2.27 1.69; O 178: 1.92 -2.75 0.37; In 4: -0.28 -0.21 -3.48; O 76: -3.42 -0.91 0.08; O 166: 0.55 3.63 -1.37; Ga 60: -1.30 -3.72 0.34; O 144: 3.67 0.42 -1.50; O 111: -3.11 0.86 2.35", "about_this_form": ["A wider search in r²SCAN has since found a lower form at this site and charge."], "O": "atom 139", "is": "the most changed O within 4 Å", "neighbours_(and_how_many_O_each_metal_has)": "Ga at 1.91 Å (4 O), Ga at 1.92 Å (4 O), In at 2.26 Å (5 O)", "from_the_defect_Å": 1.64, "in_the_perfect_film": "Ga at 1.91 Å (5 O), In at 2.14 Å (5 O), In at 2.16 Å (5 O)", "moved_from_there_Å": 1.01, "initial-state_shift_in_r²SCAN_eV": 0.92, "of_which_the_change_from_the_perfect_film_eV": 1.06, "absorption_in_the_perfect_film": {"cross-section_in_Mb_at_every_0.5_eV_from_528_eV": {"r²SCAN, whole hole": "0.00 0.00 0.00 0.00 0.00 0.01 0.05 0.20 0.52 0.83 0.96 0.96 0.95 0.80 0.64 0.74 0.90 0.80 0.63 0.58 0.55 0.53 0.53 0.53 0.50 0.46 0.41 0.40 0.38 0.33 0.30 0.30 0.30 0.30 0.31 0.35 0.38 0.37 0.36 0.40 0.48", "r²SCAN, half a hole": "0.00 0.00 0.00 0.00 0.01 0.03 0.10 0.25 0.46 0.73 0.88 0.91 0.97 0.92 0.82 0.91 1.04 0.97 0.84 0.78 0.73 0.69 0.70 0.72 0.67 0.60 0.51 0.46 0.41 0.38 0.35 0.35 0.36 0.34 0.36 0.40 0.40 0.38 0.39 0.47 0.54", "LAK, whole hole": "0.00 0.00 0.00 0.00 0.00 0.01 0.06 0.22 0.55 0.83 0.95 0.96 0.94 0.79 0.62 0.73 0.88 0.77 0.61 0.55 0.53 0.51 0.51 0.50 0.48 0.43 0.40 0.39 0.39 0.34 0.30 0.29 0.29 0.30 0.30 0.34 0.37 0.37 0.36 0.40 0.48"}, "peaks_in_eV_(and_Mb)": {"r²SCAN, whole hole": "533.2 (0.97), 536.0 (0.90)", "r²SCAN, half a hole": "534.1 (0.97), 536.1 (1.04), 539.4 (0.72)", "LAK, whole hole": "533.3 (0.96), 536.0 (0.88)"}, "edge_eV": {"r²SCAN, whole hole": 531.6, "r²SCAN, half a hole": 531.51, "LAK, whole hole": 531.56}, "mean_energy_eV": {"r²SCAN, whole hole": 538.23, "r²SCAN, half a hole": 538.39, "LAK, whole hole": 538.19}}, "absorption_with_the_defect": {"cross-section_in_Mb_at_every_0.5_eV_from_528_eV": {"r²SCAN, whole hole": "0.00 0.00 0.00 0.00 0.00 0.00 0.00 0.01 0.07 0.31 0.78 1.18 1.45 1.51 1.23 0.89 0.73 0.78 0.80 0.72 0.58 0.50 0.51 0.52 0.43 0.34 0.30 0.27 0.26 0.29 0.32 0.35 0.35 0.30 0.28 0.31 0.34 0.37 0.43 0.44 0.40", "r²SCAN, half a hole": "0.00 0.00 0.00 0.00 0.00 0.00 0.01 0.04 0.13 0.33 0.59 0.86 1.13 1.29 1.37 1.33 1.22 1.15 1.06 0.92 0.78 0.73 0.75 0.71 0.58 0.47 0.39 0.34 0.34 0.37 0.41 0.42 0.37 0.34 0.34 0.35 0.37 0.42 0.46 0.45 0.42", "LAK, whole hole": "0.00 0.00 0.00 0.00 0.00 0.00 0.00 0.01 0.08 0.35 0.85 1.23 1.46 1.47 1.19 0.86 0.70 0.74 0.76 0.69 0.57 0.48 0.47 0.47 0.41 0.33 0.29 0.26 0.26 0.29 0.32 0.35 0.35 0.30 0.28 0.31 0.34 0.37 0.42 0.43 0.38"}, "peaks_in_eV_(and_Mb)": {"r²SCAN, whole hole": "534.3 (1.54), 536.8 (0.81), 543.7 (0.36)", "r²SCAN, half a hole": "535.1 (1.37), 543.3 (0.42), 547.1 (0.47)", "LAK, whole hole": "534.3 (1.51), 536.8 (0.77), 543.7 (0.36), 547.2 (0.43)"}, "edge_eV": {"r²SCAN, whole hole": 532.42, "r²SCAN, half a hole": 532.32, "LAK, whole hole": 532.36}, "mean_energy_eV": {"r²SCAN, whole hole": 538.18, "r²SCAN, half a hole": 538.43, "LAK, whole hole": 538.12}}, "change_from_the_perfect_film_eV": {"edge": {"r²SCAN, whole hole": 0.82, "r²SCAN, half a hole": 0.81, "LAK, whole hole": 0.81}, "mean energy": {"r²SCAN, whole hole": -0.05, "r²SCAN, half a hole": 0.05, "LAK, whole hole": -0.07}}, "run_times": ["r²SCAN ground state, with core levels and field gradients, in VASP, 2 runs (179 to 180 atoms): 657 to 662 s each on 16 vCPUs (Intel Xeon).", "r²SCAN single point with a core hole, and its absorption at that density, in VASP, 2 runs (179 to 180 atoms): 2,273 to 3,281 s each on 16 vCPUs (AMD EPYC, Intel Xeon).", "r²SCAN single point with half a core hole, and its absorption at that density, in VASP, 2 runs (179 to 180 atoms): 1,901 to 2,236 s each on 16 vCPUs (Intel Xeon).", "LAK single point with a core hole, and its absorption at that density, in VASP, 2 runs (179 to 180 atoms): 2,813 to 2,901 s each on 16 vCPUs (AMD EPYC, Intel Xeon).", "LAK ground state, with core levels and field gradients, in VASP, 2 runs (179 to 180 atoms): 829 to 1,024 s each on 16 vCPUs (AMD EPYC, Intel Xeon)."]}